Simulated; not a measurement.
{"formula": "Zn2SnSiP4", "space_group": "I-4", "property": "point defect", "of": {"defect": "Al on Zn's site", "site": ["Zn", "2a", 0, 0, 0]}, "method": {"name": "r²SCAN supercell at one k-point, searched from several starting structures in PBEsol, corrected for its size, and set against HSE06's band edges", "program": "VASP 6.6.1, with our DFT code for the band edges and the permittivity, and pydefect 0.10.1 for the correction", "known_error": "Twenty donors' levels were 0.15 eV from measured ones on average, but the seven deeper than 0.1 eV were 0.4 off and the worst 1.4; formation energies were 0.5 eV off for Schottky and Frenkel pairs, nearly all in halides, and a like calculation of neutral oxygen vacancies was 0.8 eV off."}, "notes": ["Only the nearest neighbours are listed, so longer bonds may be left out.", "The remaining notes are on the crystal's structure and ground state.", "The gap in r²SCAN is typically 20 to 30% too narrow, by our tests."], "caution": "Some of these results are doubtful; see the notes after them.", "values": {"host_band_gap_eV": 1.95, "stable_charges": [1, 0], "transition_levels": [{"charges": "+1/0", "above_valence_band_eV": 1.91, "below_conduction_band_eV": 0.04, "kind": "shallow donor"}], "formation_energy_with_fermi_level_at_valence_band_top_eV": {"+1": -0.74, "0": 1.17}, "formation_energy_with_fermi_level_in_mid_gap_eV": 0.23, "growth_for_these_energies": {"favours_the_defect": "most", "chemical_potentials_from_elements_at_0_K_eV": {"Al": -1.39, "Zn": -0.89}, "in_equilibrium_with": ["the phases into which the crystal would decompose, in its place", "solid ZnSnP₂ from the Materials Project", "solid AlP from the Materials Project", "solid SnP from our own calculations"]}}, "structure": {"cell": {"a": 5.512, "c": 10.9}, "sites": [["Zn", "2a", 0, 0, 0], ["Zn", "2c", 0, 0.5, 0.25], ["Sn", "2b", 0, 0, 0.5], ["Si", "2d", 0, 0.5, 0.75], ["P", "8g", 0.2284, 0.2482, 0.8667]], "relaxed_in": "r²SCAN", "starting_structure": "a calculated one from the Open Quantum Materials Database"}, "ground_state": {"method": "r²SCAN", "program": "our DFT code", "energy_above_hull_meV_per_atom": 9, "magnetic_order": "none"}, "notes_on_the_results": {"notes": ["Charges from +1 to −1 were calculated, in a supercell of 48 atoms whose images lie 10.3 Å apart. There, at one mean-value k-point, away from Γ, VASP relaxed ten defect structures with PBEsol, and then, with r²SCAN, the best at each charge that the defect held. A relaxation stops, often at its first step in the second functional, once it is predicted to gain under 4 meV more in the first or 8 meV in the second, and that gain is counted. One that runs out of steps may have up to 50 meV left. The size correction (after Kumagai and Oba) uses a static permittivity of 12.1. Of two sites it is on the one that is lowest at a charge of +1, by 0.07 eV in PBEsol. Its other charges were started only there, and on another site its levels may differ.", "Aligned by the mean electrostatic potential, HSE06's valence-band top lies 0.30 eV below r²SCAN's, and its conduction-band bottom 0.17 eV above r²SCAN's, whose gap is 1.48 eV with the supercell's settings. These values leave out spin–orbit coupling, which narrows the ground state's gap by 0.02 eV. Unless it is said below, a deep level stays put while those edges move, so its depth changes by that edge's shift.", "The level (+1/0) is shallow: no deeper state of its electron was found by a search that began in PBEsol, and a hydrogen-like model with a calculated band mass of 0.44 free-electron masses binds it by roughly 0.04 eV.", "At a charge of +1, it has 4 P at 2.38 Å, where Zn had 4 P at 2.36 Å.", "These energies put the crystal 9 meV per atom above its competing phases of other formulas, which is within the functional's error, so it is taken as level with them, which narrows the chemical potentials' range or fixes them.", "At a charge of −1 the extra electrons spread widely from each of the search's usual starting structures that settled in PBEsol, whose conduction band lies too low. So three distorted starting structures were relaxed again at a k-point where that band lies 0.13 eV higher. None gave a settled structure with those electrons localised in the gap. A DX centre isn't ruled out.", "With the Fermi level at the valence-band top, the formation energy is 3.92 eV at a charge of −1. By these runs that charge is never stable, and in a larger cell the defect may not keep it.", "With the Fermi level less than 0.74 eV above the valence-band top its energy is below zero, so it would form until it had pushed the Fermi level back."]}, "run_times": {"this_property": ["Our DFT code, r²SCAN single point (8 atoms, 4×4×4 k-mesh): 6 s on 4 vCPUs (Intel Xeon 6975P-C).", "Our DFT code, HSE06 single point with band energies (8 atoms, 5×5×5 k-mesh, bands at 6 k-points): 51 s on 16 vCPUs (AMD EPYC).", "Our DFT code, r²SCAN single point with band energies (8 atoms, 128 k-points, bands at 4 k-points): 5 s on 4 vCPUs (Intel Xeon 6975P-C).", "Our DFT code, r²SCAN DFPT Γ-point phonons, permittivity and Born charges with their ground state (8 atoms, 5×5×5 k-mesh, further k-points of its own for the field's response): 18 s on 16 vCPUs (AMD EPYC).", "pydefect, finite-size charge corrections, 9 runs: 2 to 3 s each on 4 vCPUs (AMD EPYC), summing to 24 s.", "Its runs, timed or not, include those on the perfect crystal, and any on an element, but not those behind its hull of competing phases."]}}